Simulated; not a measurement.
{"formula": "ZrO2", "space_group": "P2_1/c", "property": "point defect", "of": {"defect": "Sn on Zr's site"}, "method": {"name": "r²SCAN supercell at one k-point, searched from several starting structures in PBEsol, corrected for its size, and set against HSE06's band edges, with the energies of the states that are stable or nearly so from a larger supercell of 144 atoms", "program": "VASP 6.6.1, with our DFT code for the band edges and the permittivity, and pydefect 0.10.1 for the correction", "known_error": "This sort of defect wasn't checked systematically, but donors' levels deeper than 0.1 eV were 0.4 eV from measured ones on average, and anion vacancies' 0.6 eV; formation energies were 0.5 eV off for Schottky and Frenkel pairs, nearly all in halides, and a like calculation of neutral oxygen vacancies was 0.8 eV off; those tests had no larger supercell."}, "notes": ["Charges from +2 to −2 were calculated, in a supercell of 72 atoms whose images lie 9.6 Å apart. There, at one mean-value k-point, away from Γ, VASP relaxed 48 defect structures with PBEsol, and then, with r²SCAN, the best at each charge that the defect held. A relaxation stops, often at its first step in the second functional, once it is predicted to gain under 4 meV more in the first or 8 meV in the second, and that gain is counted. One that runs out of steps may have up to 50 meV left. The size correction (after Kumagai and Oba) uses a static permittivity of 17 to 23 by axis.", "An electron that might trap itself beside it wasn't sought. This Sn has no valence electron left to give once the defect's charge is 0, so at +2 the further holes are on the host's atoms. Only the nearest neighbours are listed, so longer bonds may be left out. HSE06 often makes so wide a gap too narrow, by a few tenths of an eV or, in the widest, by over 2 eV, so levels may lie further from one edge or both than is given, and one just inside the true gap may be missed. The edges' error also passes into the formation energies of charged states, and of those with a shallow or localised carrier.", "The remaining notes are on the crystal's structure and ground state.", "The gap in r²SCAN is typically 20 to 30% too narrow, by our tests."], "caution": "Some of these results are doubtful; see the notes after them.", "structure": {"cell": {"a": 5.154, "b": 5.225, "c": 5.332, "beta": 99.41}, "sites": [["Zr", "4e", 0.2239, 0.0422, 0.2903], ["O", "4e", 0.0503, 0.7427, 0.5222], ["O", "4e", 0.4313, 0.1674, 0.6551]], "relaxed_in": "r²SCAN", "starting_structure": "a measured one from the Crystallography Open Database"}, "values": {"host_band_gap_eV": 5.21, "stable_charges": [0, -2], "further_charges_may_be_stable": true, "transition_levels": [{"charges": "0/-2", "above_valence_band_eV": 4.38, "below_conduction_band_eV": 0.82}], "formation_energy_with_fermi_level_at_valence_band_top_eV": {"0": 0.65, "-1": 5.23, "-2": 9.41}, "formation_energy_with_fermi_level_in_mid_gap_eV": 0.65, "growth_for_these_energies": {"favours_the_defect": "most", "chemical_potentials_from_elements_at_0_K_eV": {"Sn": 0.0, "Zr": -5.62}, "in_equilibrium_with": ["solid SnO₂ from the Materials Project"]}, "capture_of_a_carrier": {"charge_before": -2, "captures": "hole", "zero_phonon_line_eV": 4.19, "relaxation_energy_eV": 0.96, "mean_phonon_energy_meV": 63, "huang_rhys_factor": 15.2, "classical_barrier_to_nonradiative_capture_eV": 2.7, "emission_peak_if_radiative_eV": 3.22, "emission_width_at_300_K_eV": 0.63}}, "ground_state": {"method": "r²SCAN", "program": "our DFT code", "energy_above_hull_meV_per_atom": 0, "magnetic_order": "none"}, "notes_on_the_results": {"notes": ["Aligned by the mean electrostatic potential, HSE06's valence-band top lies 0.70 eV below r²SCAN's, and its conduction-band bottom 0.36 eV above r²SCAN's, whose gap is 4.15 eV with the supercell's settings. Unless it is said below, a deep level stays put while those edges move, so its depth changes by that edge's shift.", "With r²SCAN, VASP also relaxed the states that are stable or nearly so in a larger supercell, of 144 atoms whose images lie 12.5 Å apart, and corrected them likewise. That changed their energies by +0.11 eV at +2, +0.02 eV at +1 with the hole trapped, 0.00 eV at 0, −0.02 eV at −1 and −0.06 eV at −2. The results include those changes, while the structures, the relaxation that follows a capture and any other state's energy are the first cell's. Counting from the valence-band top, the first cell alone gave (+2/0) at 0.52 eV; (0/−2) at 4.42 eV. Not all of that is settled.", "The level (0/−2) takes more than one electron at once (negative U), and there the charge −1 lies 0.20 eV higher.", "At a charge of 0, it has 7 O at 2.05 to 2.35 Å, where Zr had 7 O at 2.05 to 2.27 Å. At a charge of +2, it has 7 O at 2.03 to 2.40 Å, where Zr had 7 O at 2.05 to 2.27 Å, and one O atom has moved 0.9 Å off its site, and two O have formed a bond of 1.52 Å. At a charge of −2, it has 7 O at 2.16 to 2.57 Å, where Zr had 7 O at 2.05 to 2.27 Å. At a charge of +1 the defect has the localised hole. 69% of its orbital is on one O, with 8% on another O nearby. The first O's bond to Sn, of 2.07 Å, lengthens by 0.06 Å, and its 2 bonds to Zr, of 2.07 to 2.16 Å, lengthen by between 0.11 and 0.14 Å.", "At a charge of −2 the defect can capture a hole from the valence-band top, which frees 4.19 eV. The atoms then move, by 1.8 amu^½ Å in mass-weighted distance, and give 0.96 eV to phonons, so the emission peaks at 3.22 eV. Of that relaxation, 0.30 eV is the correction for the cell's size, mostly for the ions' polarisation beyond it. The motion and its forces are only those within the cell. By the forces that set off that motion, the phonons' mean energy is 63 meV, and so the Huang–Rhys factor is 15. That makes the band 0.58 eV wide at half its height in the cold, and 0.63 eV at 300 K. The two states' parabolas cross 2.7 eV up, which is the classical barrier to capture without light. Any error in HSE06's gap passes into these energies. This capture is at the level (−1/−2), 4.19 eV above the valence-band top and 1.02 eV below the conduction-band bottom. That isn't among the levels above, since the state at a charge of −1 misses being stable by 0.20 eV where it comes nearest. In that state, with one unpaired electron and 42% of the atoms' spin on one Sn, it has 7 O at 2.09 to 2.47 Å, where Zr had 7 O at 2.05 to 2.27 Å. Stiff modes rule the phonons' mean energy, so the Huang–Rhys factor is a lower bound. The hole is taken from its band's edge, though by this method it first traps itself in this crystal, by 0.38 eV, which would lower the zero-phonon line by as much. In our tests in GaN, this method's emission peaks were 0.15 to 0.9 eV too low.", "A hole traps itself beside it by 0.50 eV, and in the perfect crystal by 0.38 eV, so the defect hardly binds it, and the energy and levels at a charge of +1 aren't counted. Whether a charge more positive than 0 is stable isn't known, since that turns on an energy that this method can't give.", "These numbers aren't settled, and are only for information. With the Fermi level at the valence-band top, the formation energy came out at −0.29 eV at a charge of +2 and 0.15 eV at +1. A localised carrier's energy is from an orbital of the distorted cell without it, and moves with its band edge from r²SCAN to HSE06. Counted from the valence-band top, the runs put the level (+2/+1) at 0.44 eV and the level (+1/0) at 0.50 eV.", "O₂ is taken as no richer than at 1000 K and 1 bar, and all else is at 0 K. With the Fermi level less than 0.50 eV below the conduction-band bottom its energy is below zero, so it would form until it had pushed the Fermi level back.", "This defect has no settled list of stable charges in HSE06 or DD-RSH-CAM, so the functionals aren't compared on those, or on whether it has donor or acceptor levels. The one level that can be compared is (0/−2): r²SCAN, HSE06 and DD-RSH-CAM put it 84%, 83% and 80% of the way up their gaps, and differ by 4% of the gap. Levels that aren't settled in HSE06 or DD-RSH-CAM are left out of this comparison, and the functionals may differ more on those. These results aren't independent: each hybrid starts from r²SCAN's structures and spins and tries no other charge, and r²SCAN takes HSE06's band edges.", "Across a series of dopants on Zr's site in this crystal, r²SCAN, HSE06 and DD-RSH-CAM mostly agree on the trend of the levels that all three give as values. Among 13 dopants, 30 pairs of those levels have the same charges and lie at least 5% of the gap apart in some functional, and all three put 29 of these pairs in the same order. That leaves out any level that one of them doesn't settle, on which they may agree less. On whether a dopant can turn positive, negative, both or neither anywhere in the gap, they agree for 10 of the 10 whose stable charges all three give."]}, "run_times": {"this_property": ["Our DFT code, r²SCAN single point (12 atoms, 72 k-points): 8 s on 4 vCPUs (AMD EPYC).", "Our DFT code, HSE06 single point with band energies (12 atoms, 40 k-points, bands at 5 k-points): 29 s on 16 vCPUs (AMD EPYC).", "Our DFT code, r²SCAN single point with band energies (12 atoms, 126 k-points, bands at 4 k-points): 7 s on 4 vCPUs (AMD EPYC).", "Our DFT code, r²SCAN DFPT Γ-point phonons, permittivity and Born charges with their ground state (12 atoms, 72 k-points, further k-points of its own for the field's response): 28 s on 16 vCPUs (Intel Xeon).", "pydefect, finite-size charge corrections, 60 runs: 1 to 5 s each on 4 vCPUs, summing to 2.4 min.", "Its runs, timed or not, include those on the perfect crystal, and any on an element, but not those behind its hull of competing phases."]}}